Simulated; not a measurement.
{"series": "3 layers of WS₂, stacked as AbA BcB CaC", "what_changes": "the density of added electrons", "about": "These values are gathered from the members' own records, and the series may have further members that aren't given here. A pair of members is compared in the methods that have both. The methods disagree on it if two put it in opposite orders, each by more than any stated margin, and it's otherwise too close to tell if one is within that margin. Signs are counted likewise. A percentage is null where the mean size is within the margin. Agreement between methods doesn't show that they're right.", "quantities": [{"quantity": "the potential's step in the stack, in mV", "methods_and_checks": ["Plane-wave PAW DFT in VASP, for free-standing layers with static nuclei, each in its method's own structure. Each layer's type of structure is assumed, and it may never have been made in that form. A stacking's letters are its planes' sites from the bottom, with capitals for the anions and a space between layers. A step is the electrostatic potential in the vacuum above less that below. With carriers, r²SCAN+rVV10's steps are 38% off those measured in bilayers over one gate, and mostly too high. The atoms are held."], "members": [{"member": "−3×10¹³ electrons/cm²", "r²SCAN+rVV10": -50.1, "rev-vdW-DF2": -63.7, "rev-vdW-DF2 with spin–orbit coupling": -62.6, "LDA": -99.1}, {"member": "−1×10¹³ electrons/cm²", "r²SCAN+rVV10": -85.2, "rev-vdW-DF2": -100.0, "rev-vdW-DF2 with spin–orbit coupling": -99.2, "LDA": -137.3}, {"member": "−0.3×10¹³ electrons/cm²", "r²SCAN+rVV10": -100.8, "rev-vdW-DF2": -115.3, "rev-vdW-DF2 with spin–orbit coupling": -114.5, "LDA": -152.4}, {"member": "0×10¹³ electrons/cm²", "r²SCAN+rVV10": -107.9, "rev-vdW-DF2": -122.2, "rev-vdW-DF2 with spin–orbit coupling": -121.5, "LDA": -159.2}, {"member": "+0.3×10¹³ electrons/cm²", "r²SCAN+rVV10": -81.0, "rev-vdW-DF2": -108.5, "rev-vdW-DF2 with spin–orbit coupling": -106.4, "LDA": -145.8}, {"member": "+1×10¹³ electrons/cm²", "r²SCAN+rVV10": -46.7, "rev-vdW-DF2": -81.4, "rev-vdW-DF2 with spin–orbit coupling": -76.9, "LDA": -118.1}, {"member": "+3×10¹³ electrons/cm²", "r²SCAN+rVV10": -18.4, "rev-vdW-DF2": -32.2, "rev-vdW-DF2 with spin–orbit coupling": -26.0, "LDA": -60.9}], "agreement": {"margin": 0.5, "all methods": {"on_each_member's_sign": {"agree": 7, "disagree": 0}, "on_each_pair's_order": {"agree": 19, "disagree": 2}}, "rev-vdW-DF2 against r²SCAN+rVV10": {"on_each_member's_sign": {"agree": 7, "disagree": 0}, "on_each_pair's_order": {"agree": 19, "disagree": 2}, "mean_difference": -19.0, "mean_absolute_difference_as_percent_of_the_mean_size": 27.2, "mean_absolute_difference_in_changes_between_members_as_percent_of_their_mean_size": 22.1}, "rev-vdW-DF2 with spin–orbit coupling against r²SCAN+rVV10": {"on_each_member's_sign": {"agree": 7, "disagree": 0}, "on_each_pair's_order": {"agree": 19, "disagree": 2}, "mean_difference": -16.7, "mean_absolute_difference_as_percent_of_the_mean_size": 23.9, "mean_absolute_difference_in_changes_between_members_as_percent_of_their_mean_size": 22.8}, "LDA against r²SCAN+rVV10": {"on_each_member's_sign": {"agree": 7, "disagree": 0}, "on_each_pair's_order": {"agree": 19, "disagree": 2}, "mean_difference": -54.7, "mean_absolute_difference_as_percent_of_the_mean_size": 78.1, "mean_absolute_difference_in_changes_between_members_as_percent_of_their_mean_size": 28.9}}}]}